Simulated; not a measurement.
{"material": "amorphous Hf₆₂Zr₃₈ oxide", "nominal_atomic_percent": {"Hf": 20.67, "O": 66.67, "Zr": 12.67}, "how_its_cells_were_made": "The learned potential PET-MAD-S 1.6 cooled 6 melts of about 102 atoms (starting temperature 4300 to 4500 K) at 95 to 290 K/ps, with its pressure corrected to DFT's, to 45% of their starting temperature, and then to 300 K in a few ps. VASP, in r²SCAN+rVV10 without spin, then relaxed each glass's atoms and volume at 0 K. Springs kept the hot anions from pairing. So fast a quench leaves more disorder than a real glass has, and the composition may really crystallise or unmix.", "cells": 6, "density": {"method": "The volume that VASP's r²SCAN+rVV10 gave after the learned potential's quench.", "known_error": "It was 4% from the measured density (root mean square) in 45 oxide glasses and dense films.", "g_per_cm3": 7.87}, "thermal_conductivity": {"method": "Calculated by the harmonic theory of Allen and Feldman, in r²SCAN+rVV10 without spin, by our plane-wave PAW DFT code. That relaxed each cell's atoms again at its volume, to 0.003 eV/Å, and found its force constants by perturbation theory, at 500 eV and Γ. They were interpolated to 4×4×4 wavevectors, with the long-ranged forces of the Born charges. A mode's diffusivity sums its couplings to the others by the heat flux, and we gave that sum's delta function a Gaussian's standard deviation of 1.1 to 1.2 meV, which is four spacings of the lower half of the modes. The modes have Bose–Einstein statistics, and the structure is frozen at every temperature. Anharmonicity, the long free paths of sound waves, any electrons' heat and a film's interfaces are left out.", "known_error": "It usually reads low, and it failed its check on films. For about 55 bulk oxide glasses at room temperature, it gave a median 0.8 of the measured value, and 0.65 to 1.1 for eight in ten. About a quarter of those were measured as diffusivities, which we multiplied by our own heat capacities. For 19 oxide and nitride films the median was 0.8 too, but that range was 0.5 to 1.6, and it predicted the changes between one laboratory's films no better than assuming none. In–Zn and In–Ga–Zn oxides read 0.45 to 0.75, and no oxide of Hf or Zr could be checked. Other temperatures are nearly unchecked, and the cold values can be much lower still, as Si₃N₄'s was at 100 K.", "numerical_tests": "In tests on three to fourteen oxide cells each, other k-points, a higher cutoff or HSE06 moved the value at 300 K by under 2%. Twice the atoms moved Al₂O₃'s by 2%, and SiO₂'s by −1 ± 8%. VASP's force constants, with our own sum, agreed within 3% in two cells.", "at_300_k_w_per_m_k": 0.894, "its_standard_error_over_the_cells": 0.02, "by_cell_at_300_k_w_per_m_k": {"1": 0.845, "2": 0.984, "3": 0.861, "4": 0.889, "5": 0.92, "6": 0.867}, "thermal_diffusivity_at_300_k_mm2_per_s": 0.355, "by_temperature_w_per_m_k": {"100 K": 0.426, "150 K": 0.6, "200 K": 0.731, "250 K": 0.826, "300 K": 0.894, "400 K": 0.979, "500 K": 1.03, "600 K": 1.05}}, "minimum_thermal_conductivity": {"method": "Cahill and Pohl's formula, for comparison, with the speeds of sound from Voigt's averages of VASP's r²SCAN+rVV10 elastic constants. For those a learned potential proposed how the ions follow a strain.", "known_error": "For about 75 oxides and nitrides, the value at 300 K was a median 1.0 times the measured one, and 0.7 to 1.6 for eight in ten. Such cells' Young's moduli average about a fifth under the measured ones, so the speeds are probably a tenth low.", "longitudinal_and_transverse_speeds_km_per_s": [5.04, 2.61], "at_300_k_w_per_m_k": 0.95, "at_high_temperature_w_per_m_k": 1.1}, "thermodynamics": {"method": "Our harmonic sums over the same r²SCAN+rVV10 modes of our DFT code, at constant volume.", "known_error": "They weren't checked against measurements. They leave out anharmonicity, expansion, the glass transition and the configurational entropy.", "heat_capacity_j_per_g_k": {"100 K": 0.131, "150 K": 0.199, "200 K": 0.252, "250 K": 0.292, "300 K": 0.32, "400 K": 0.357, "500 K": 0.377, "600 K": 0.39}, "vibrational_entropy_at_300_k_j_per_k_and_mole_of_atoms": 19.9, "zero_point_energy_mev_per_atom": 67.6}, "vibrations": {"method": "Our sums over the same harmonic r²SCAN+rVV10 modes and Allen–Feldman diffusivities of our DFT code, with the cells pooled. A participation ratio is 1 where all atoms share a mode's energy equally.", "known_error": "They weren't checked against measurements. In four cells of various glasses, VASP's wavenumbers agreed within about 5 cm⁻¹ (root mean square). So small a cell describes the lowest band poorly, and overstates a localised mode's participation ratio.", "columns": ["per cent of the modes", "their mean diffusivity in mm²/s", "per cent of the conductivity at 300 K", "their mean participation ratio at Γ", "per cent of the infrared intensity at Γ, by the Born charges of every cell"], "by_wavenumber_per_cm": {"0 to 50": [1.6, 0.874, 5.3, 0.17, 0.1], "50 to 100": [7.4, 0.478, 13.0, 0.23, 0.8], "100 to 150": [9.6, 0.409, 14.2, 0.27, 1.6], "150 to 200": [8.9, 0.38, 11.9, 0.34, 3.1], "200 to 250": [8.4, 0.317, 9.0, 0.37, 6.6], "250 to 300": [7.8, 0.3, 7.6, 0.38, 11.5], "300 to 350": [7.3, 0.307, 6.8, 0.37, 14.9], "350 to 400": [7.1, 0.323, 6.5, 0.38, 14.6], "400 to 450": [7.1, 0.32, 6.0, 0.36, 14.0], "450 to 500": [7.4, 0.309, 5.6, 0.34, 10.1], "500 to 550": [6.5, 0.294, 4.3, 0.31, 8.3], "550 to 600": [5.7, 0.3, 3.5, 0.29, 5.4], "600 to 650": [3.9, 0.29, 2.1, 0.28, 3.0], "650 to 700": [3.3, 0.322, 1.7, 0.29, 1.5], "700 to 750": [3.4, 0.285, 1.4, 0.24, 1.8], "750 to 800": [2.8, 0.202, 0.7, 0.16, 1.4], "800 to 850": [1.2, 0.095, 0.1, 0.07, 0.6], "850 to 900": [0.4, 0.093, 0.0, 0.02, 0.7]}}, "dielectric_response": {"method": "Perturbation theory in r²SCAN+rVV10 by our DFT code, on a shifted 2×2×2 mesh, with the ions' part from the harmonic modes at Γ. One soft mode can dominate that part in a cell, so these are medians over every cell.", "known_error": "These weren't themselves checked against measurements. In 356 oxide cells both constants were a median 2% above those of a method in VASP, whose static constant erred by about 25% against measured oxides. That one was 1.6 to 1.8 times too high for five of nine films with much La or Zr, and only 0.4 to 0.6 of the four highest measured constants, those of Nb₂O₅, SrTa₂O₆, LaLuO₃ and a bismuth borate.", "electronic_dielectric_constant": 4.46, "static_dielectric_constant": 21.9, "mean_born_charges_e": {"Hf": 5.04, "O": -2.54, "Zr": 5.13}}, "notes_on_the_results": {"remarks": ["1 of the 6 melts showed Bragg peaks at first, and ended amorphous only when cooled again, faster."]}, "run_times": ["r²SCAN+rVV10 relaxation, perturbation theory with a field and Allen–Feldman sums in our DFT code, 6 runs (99 to 102 atoms): 733 to 903 s each on 16 vCPUs (AMD EPYC)."]}